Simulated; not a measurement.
{"step": "CF3C(O)2CHC(CF3)O* → CHC(CF3)O* + CF3C(O)O*", "face": "Cu(111)", "about": "Part of a network of reactions for the thermal atomic layer deposition of Cu on itself. The slab was cut from the crystal at rev-vdW-DF2's lattice (a = 3.608 Å), and is 6.2 Å thick, with its lowest 50% of atoms held. In rev-vdW-DF2's tests of this slab with Cl, CO and an adatom, a finer k-mesh than the energies' moved an energy of adsorption by up to 0.02 eV (1.4%), a wider cell (where the site was the same) by 0.03 eV (2.2%), and more held layers by 0.04 eV (3.0%), where the percentages are of those energies' mean size.", "method": "Plane-wave PAW DFT in our DFT code. rev-vdW-DF2 made the structures and vibrations, from starts that learned potentials proposed, and r²SCAN+rVV10, optB88-vdW and RPBE are single points on those structures. optB88-vdW is close kin to rev-vdW-DF2, so their agreement shows little, and RPBE has no dispersion, so it binds large fragments too weakly. A star marks what is adsorbed. Each fragment is alone in its cell on a clean face, where a film that grows is crowded and rough. Energies are electronic, with no zero-point energy unless they say so. The slab is Cu100, with its lowest 50 atoms held, in a cell of 1.41 nm² by 25 Å, with a dipole correction. Its k-mesh is 2×2 shifted for structures and 3×3 shifted for energies, which are extrapolated from a Gaussian smearing of 0.2 eV. Each energy had a search for lower electronic states. rev-vdW-DF2's also tested for a magnet, and the other methods have spin only where it found one. Wavenumbers are with the slab held still, so by the reduced mass the stretch of a bond to one of its atoms is too low, by up to about half where that atom is much the lighter. Reactants and products are each at their lowest found, and apart, from runs that aren't among those timed here. Atoms count as bonded within 1.22 times the sum of their covalent radii plus 0.1 Å, and hollows of different stacking aren't told apart.", "search": "The learned potential PET-MAD began 18 scans and 40 guesses with the bonds half made, and refined the lowest, which it also tried at 24 other places. Another learned potential climbed from 32 copies of the lowest tops. DFT tried 3 of the lowest paths, and a lower one may exist. Moves between sites and conformers are taken to be faster than the step. One calculator jumped between all these structures, which is the likely cause of any warning on its trajectory's energy.", "known_errors": ["Against 15 barriers of small molecules on Ru, Rh, Ir and NiAl, derived from measurements (three are those of functionals that match molecular beams, one of them RPBE), the mean absolute error was 0.41 eV (46% of the mean size) in rev-vdW-DF2, 0.50 (55%) in r²SCAN+rVV10, 0.35 (39%) in optB88-vdW and 0.16 (18%) in RPBE. On average rev-vdW-DF2 put the 7 from the gas 0.56 eV (77%) too low, the 5 splittings on the surface 0.29 eV (31%) too low and the 3 recombinations 0.28 eV (22%) too high. In rev-vdW-DF2, 29 differences between them of over 0.2 eV (0.87 on average) were 58% off, and 86% had the right sign. So rev-vdW-DF2 missed our pass mark (0.2 eV and 25%, with differences under 50% off and 85% right in sign). RPBE met it. Trends between faces are barely tested. No measured case had a halogen, a precursor or a large ligand, or was on Mo or a silicide.", "A random 162 steps were searched again on PET-MAD alone, about three times as hard and from another seed. In rev-vdW-DF2 its top was over 0.1 eV lower (about 14% of a typical barrier) in 24, and that much higher in 11. Only 10 of the lower ones were converged saddles that lead to the products, and those were at most 0.5 eV lower.", "As a test of the program alone, VASP made r²SCAN+rVV10 single points on the same structures for 1099 steps of smaller fragments without spin. Its barriers differed from our DFT code's by a mean 0.004 eV (0.6% of their mean size), and by at most 0.03."], "outcome": "The top is a saddle that was converged on DFT's forces, with a negative curvature along its mode. DFT relaxations from its two sides gave the structures before and after it. Those could stop at 0.05 eV/Å, so either may be a shelf and no true minimum.", "top_above_the_reactants_eV": {"rev-vdW-DF2": 0.67, "r²SCAN+rVV10": 0.72, "optB88-vdW": 0.75, "RPBE": 0.64, "range": "0.11 eV, 16% of their mean size (0.08 eV without RPBE)"}, "reaction_energy_eV": {"rev-vdW-DF2": -0.4, "r²SCAN+rVV10": -0.25, "optB88-vdW": -0.31, "RPBE": -1.1, "range": "0.85 eV, 165% of their mean size (0.15 eV without RPBE)", "signs": "agree"}, "rates": {"about": "By transition-state theory, at kT/h over the highest in free energy of the top and the two sides, with no tunnelling, diffusion or count of equivalent paths. Where two fragments meet, a constant is per site, and is to be multiplied by both coverages. The adsorbate's atoms vibrate harmonically on a rigid slab, with imaginary modes and those under 50 cm⁻¹ raised to that, which understates the entropy of what is loosely bound.", "°C": [200, 300, 400], "forward": {"rev-vdW-DF2_zero_point_change_to_the_top_eV": -0.07, "rev-vdW-DF2_prefactor_over_the_top_at_300_°C_per_s": "1.3e+13", "log10_rate_constant_per_s": {"rev-vdW-DF2": [6.6, 7.8, 8.6], "r²SCAN+rVV10": [6.2, 7.4, 8.3], "optB88-vdW": [5.8, 7.2, 8.1], "RPBE": [7.0, 8.1, 8.9], "range": [1.2, 0.9, 0.8], "range_without_RPBE": [0.8, 0.6, 0.5]}}, "backward": {"rev-vdW-DF2_zero_point_change_to_the_top_eV": -0.03, "rev-vdW-DF2_prefactor_over_the_top_at_300_°C_per_s": "3.9e+11", "log10_rate_constant_per_s": {"rev-vdW-DF2": [0.5, 2.4, 3.8], "r²SCAN+rVV10": [1.6, 3.3, 4.6], "optB88-vdW": [0.7, 2.6, 3.9], "RPBE": [-6.6, -3.4, -1.2], "range": [8.2, 6.7, 5.8], "range_without_RPBE": [1.1, 0.9, 0.8]}}}, "in_rev-vdW-DF2": {"apart": {"CF3C(O)2CHC(CF3)O*": "O to 3 Cu; O to 2 Cu (×2)", "CHC(CF3)O*": "C to 3 Cu; O to 1 Cu", "CF3C(O)O*": "O to 1 Cu (×2)"}, "along_the_path": {"before": {"eV_against_the_top_on_the_structures_mesh": -0.17, "parting_C3–C5_Å": 1.57, "bonded": "O to 1 Cu (×2); C to 1 Cu; O to 2 Cu"}, "top": {"eV_against_the_top_on_the_structures_mesh": 0.0, "parting_C3–C5_Å": 1.95, "bonded": "O to 1 Cu (×2); C to 2 Cu; O to 2 Cu"}, "after": {"eV_against_the_top_on_the_structures_mesh": -1.11, "parting_C3–C5_Å": 3.8, "bonded": "O to 1 Cu (×3); C to 3 Cu"}}, "at_the_top": {"bonds_to_the_slab_Å": {"O1–Cu(s)": [2.0], "C3–Cu(s)": [2.08, 2.3], "O6–Cu(s)": [1.97], "O7–Cu(s)": [1.99, 2.12]}, "own_bonds_Å": {"O1–C2": 1.28, "C2–C3": 1.42, "C5–O6": 1.3, "C5–O7": 1.38, "C5–C8": 1.56, "C8–F9": 1.35, "C8–F10": 1.35, "C8–F11": 1.35, "C2–C12": 1.54, "C12–F13": 1.37, "C12–F14": 1.34, "C12–F15": 1.35}, "bader_charge_e": -1.7, "bader_charges_e": {"O1": -1.09, "C2": 0.73, "C3": -0.32, "C5": 1.3, "O6": -1.1, "O7": -1.08, "C8": 1.78, "F9": -0.62, "F10": -0.63, "F11": -0.63, "C12": 1.76, "F13": -0.63, "F14": -0.61, "F15": -0.63}, "work_function_eV": {"clean": 5.04, "with_it": 5.7}, "d_band_centre_of_the_bonded_atoms_when_clean_eV": -2.45, "largest_move_of_a_slab_atom_Å": 0.15, "wavenumbers_cm-1": "319i 25 38 45 54 67 82 93 123 150 158 170 205 255 286 296 316 336 448 449 468 480 500 515 574 578 640 669 684 697 767 800 955 991 1036 1068 1103 1115 1136 1151 1163 1255 1315 1388 3012", "structure_Å": "O1 0.00 0.00 1.86; C2 1.09 0.56 2.27; C3 2.38 0.26 1.77; H4 3.18 0.83 2.27; C5 2.89 -1.58 2.17; O6 1.89 -2.38 1.93; O7 4.07 -1.76 1.49; C8 3.20 -1.46 3.69; F9 3.63 -2.66 4.14; F10 2.11 -1.12 4.40; F11 4.17 -0.55 3.95; C12 0.86 1.55 3.42; F13 0.11 2.61 2.99; F14 0.20 0.98 4.44; F15 2.02 2.06 3.90; Cu(s) 0.06 -0.82 0.04; Cu(s) 2.68 -0.64 -0.08; Cu(s) 1.51 1.50 0.05; Cu(s) 1.45 -3.01 0.12; Cu(s) 5.28 -0.75 0.09; Cu(s) 4.02 -3.08 0.00"}}, "notes": ["Whatever has over nine atoms other than H is in a wider cell than the rest. Each energy is taken against its own cell's clean slab."], "run_times": ["a search for a fragment's poses with the learned potential PET-MAD (115 atoms): 1,113 s on 16 vCPUs (AMD EPYC).", "a search for a step's saddles with the learned potential PET-MAD (115 atoms): 1,685 s on 16 vCPUs (AMD EPYC).", "rev-vdW-DF2 search for a saddle and its ends in our DFT code, with the learned potential PET-MAD choosing the steps, 2 runs (115 atoms): 1,788 to 1,976 s each on 16 vCPUs (AMD EPYC).", "rev-vdW-DF2 relaxation of a slab in our DFT code (100 atoms): 52 s on 16 vCPUs (AMD EPYC).", "rev-vdW-DF2 single point on a slab in our DFT code, with a search for lower electronic states, 3 runs (100 to 115 atoms): 39 to 2,184 s each on 16 vCPUs (AMD EPYC, Intel Xeon).", "r²SCAN+rVV10 single point on a slab in our DFT code, with a search for lower electronic states, 2 runs (100 to 115 atoms): 264 to 700 s each on 16 vCPUs (AMD EPYC, Intel Xeon).", "optB88-vdW single point on a slab in our DFT code, with a search for lower electronic states, 2 runs (100 to 115 atoms): 159 to 194 s each on 16 vCPUs (AMD EPYC, Intel Xeon).", "RPBE single point on a slab in our DFT code, with a search for lower electronic states, 2 runs (100 to 115 atoms): 118 to 120 s each on 16 vCPUs (AMD EPYC, Intel Xeon).", "searches for saddles and their ends with a learned potential, and not DFT (115 atoms): 24 s on one shared H100.", "rev-vdW-DF2 force constants of an adsorbate by finite differences in our DFT code, 3 runs (115 atoms): 1,101 to 3,403 s each on 16 vCPUs (AMD EPYC, Intel Xeon)."]}